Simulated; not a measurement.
{"formula": "ZrNb2C2", "space_group": "Immm", "property": "plasma frequency and Fermi velocity", "method": {"name": "r²SCAN", "program": "The DFT code and BoltzTraP2 26.3.1", "known_error": "In our tests on 28 metals, its plasma frequencies missed the measured ones by 13% in the median and were mostly too high, most of all in the magnets Fe and FeSn, at 1.7 and 2.6 times the measured."}, "notes": ["BoltzTraP2 interpolated the bands from 3306 irreducible k-points. The sums over the Fermi surface are at 300 K, without spin–orbit coupling. The plasma frequency is Drude's, unscreened. All electrons are taken to have one mean free path λ, which isn't calculated. Correlations that make electrons heavier are left out."], "values": {"plasma_frequency_eV": 4.06, "rms_fermi_velocity_1e5_m_per_s": 5.56, "resistivity_times_mean_free_path_1e-16_ohm_m2": 17.4, "lowest_plasma_frequency_eV": 2.5, "highest_plasma_frequency_eV": 4.85, "resistivity_times_mean_free_path_along_best_axis_1e-16_ohm_m2": 13.6, "resistivity_times_mean_free_path_along_worst_axis_1e-16_ohm_m2": 37.7}, "structure": {"cell": {"a": 3.249, "b": 4.37, "c": 9.975}, "sites": [["Zr", "2a", 0, 0, 0], ["Nb", "4i", 0, 0, 0.3136], ["C", "4j", 0.5, 0, 0.1678]], "relaxed_in": "r²SCAN", "starting_structure": "a calculated one from the Alexandria database"}, "ground_state": {"method": "r²SCAN", "program": "dft", "energy_above_hull_meV_per_atom": 19, "magnetic_order": "none"}, "notes_on_the_results": {"notes": ["The plasma frequency is 4.85 eV along a, 4.44 along b and 2.50 along c, with a root mean square of 4.06.", "The resistivity times λ is 13.6 × 10⁻¹⁶ Ω m² along b, 13.7 along a and 37.7 along c, with a harmonic mean of 17.4."]}, "run_times": {"this_property": ["r²SCAN single point with band energies, 5 runs (5 atoms, 576 k-points): from 9 s (bands at 192 k-points) to 16 s (bands at 454 k-points) on 4 vCPUs (AMD EPYC), summing to 60 s.", "r²SCAN single point with band energies, 3 runs (5 atoms, 576 k-points): from 8 s (bands at 1,653 k-points) to 11 s (bands at 1,178 k-points) on 16 vCPUs (AMD EPYC), summing to 29 s.", "BoltzTraP2, band interpolation and Boltzmann transport, 3 runs (5 atoms, 3 bands): from 5 s (192 irreducible k-points) to 10 s (1,178 irreducible k-points) on 4 vCPUs (AMD EPYC), summing to 21 s.", "BoltzTraP2, band interpolation and Boltzmann transport (5 atoms, 3 bands, 3,306 irreducible k-points): 28 s on 32 vCPUs (AMD EPYC).", "Together these used 28 vCPU-minutes."]}}